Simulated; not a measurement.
{"formula": "Tl2MgCoF6", "space_group": "Fm-3m", "property": "electric field gradients and quadrupole couplings", "method": {"name": "r²SCAN+U (U = 2.3 eV on Co)", "program": "dft", "known_error": "In our tests on 74 crystals, none a known magnet or with a U, 83 quadrupole couplings lay typically 10% from the measured ones, but small ones can be far off, and in four salts with nearly degenerate d orbitals Fe's Mössbauer splittings were mostly 1.6 to 3 times too large."}, "notes": ["The gradients are for atoms at rest. Vzz is the tensor's principal value of largest size. A coupling is the size of eQVzz/h, for the isotope's tabulated quadrupole moment Q (Stone, IAEA, INDC(NDS)-0833, 2021).", "Spin–orbit coupling is left out, which can move the gradients at and beside Tl. In our tests it moved some heavy elements' by next to nothing, and Bi's in Bi₂Se₃ by over half.", "The gradients are those of the magnetic state, whose order, uneven filling of the orbitals or slight distortion can give a site a gradient or an asymmetry that the structure's symmetry forbids. Where it makes a site's atoms differ, the largest is given. An NQR line leaves out the hyperfine field of that order, which would split it.", "The remaining notes are on the crystal's structure and ground state.", "In our tests on five chlorides and bromides, the gap in r²SCAN with a U was up to 1.5 eV too narrow. We have tested no fluoride, whose gap may be several eV too narrow.", "r²SCAN+U can choose the wrong magnetic order, or give one to a crystal that really has none.", "With a U, an order of the d orbitals can distort a crystal far more than it really does."], "caution": "The crystal's structure or ground state is in some doubt; see the notes after the results.", "values": {"sites": {"Tl": {"Vzz_1e21_V_per_m2": 0.0}, "Mg": {"Vzz_1e21_V_per_m2": -0.043, "asymmetry": 0.05, "isotope": "25Mg", "quadrupole_coupling_size_MHz": 0.209, "highest_NQR_line_MHz": 0.063}, "Co": {"Vzz_1e21_V_per_m2": 8.92, "asymmetry": 0.0, "isotope": "59Co", "quadrupole_coupling_size_MHz": 90.6, "highest_NQR_line_MHz": 19.4}, "F": {"Vzz_1e21_V_per_m2": 6.69, "asymmetry": 0.1, "Vzz_axis": "along ⟨100⟩ (along its bonds to Co and Mg)"}}}, "structure": {"cell": {"a": 8.216}, "sites": [["Tl", "8c", 0.25, 0.25, 0.25], ["Mg", "4a", 0, 0, 0], ["Co", "4b", 0.5, 0.5, 0.5], ["F", "24e", 0.2467, 0, 0]], "relaxed_in": "r²SCAN+U (U = 2.3 eV on Co)", "starting_structure": "a calculated one from the Alexandria database"}, "ground_state": {"method": "r²SCAN+U", "program": "dft", "energy_above_hull_meV_per_atom": 1, "magnetic_order": "antiferromagnetic"}, "notes_on_the_results": {"notes": ["Among the atoms of F, Vzz lies along 3 different directions.", "By Löwdin's projections, F's p orbital along the axis of Vzz holds 1.88 electrons, and the two across it 1.92 each on average. These counts move charge from anions to cations, so they compare only between sites with like neighbours, and to about 0.03 electron. In our tests an imbalance of under 0.2 electron followed the gradient poorly.", "The remaining notes are on the crystal's structure and ground state.", "The crystal's relaxation began in space group I4/mmm with 10 atoms in the primitive cell, and ended within 0.03 Å of the higher symmetry of space group Fm-3m.", "The electrons with a U may settle in several states, and this is the lowest that a search found in this cell."]}, "run_times": {"this_property": ["r²SCAN+U single point with electric field gradients (20 atoms, 216 k-points, spin-polarised): 42 s on 16 vCPUs (Intel Xeon).", "r²SCAN+U single point (20 atoms, 216 k-points, spin-polarised): 97 s on 16 vCPUs (Intel Xeon).", "Together these used 37 vCPU-minutes."]}}